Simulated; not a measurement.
{"step": "Ta(CH3CH(CH2)CH3)I4* → TaI4* + CH3CH(CH2)CH3*", "abbreviations": {"CH3CH(CH2)CH3": "isobutyl, C4H9"}, "face": "Al₃Ta(110)", "about": "Part of a network of reactions for the thermal atomic layer deposition of Al3Ta on itself. The slab was cut from the crystal at rev-vdW-DF2's lattice (a = 3.846, c = 8.550 Å), and is 8.1 Å thick, with its lowest 57% of atoms held and Al outermost. In rev-vdW-DF2 it had the lowest surface energy of 23 endings of 9 low-index faces that aren't polar, each in its smallest cell, at chemical potentials midway between those of the film's equilibria with its two neighbouring solids. In rev-vdW-DF2's tests of this slab with Cl, CO and an adatom, a finer k-mesh than the energies' moved an energy of adsorption by up to 0.01 eV (0.7%), a wider cell (where the site was the same) by 0.01 eV (0.6%), and more held layers by 0.04 eV (2.3%), where the percentages are of those energies' mean size.", "method": "Plane-wave PAW DFT in our DFT code. rev-vdW-DF2 made the structures and vibrations, from starts that learned potentials proposed, and r²SCAN+rVV10, optB88-vdW and RPBE are single points on those structures. optB88-vdW is close kin to rev-vdW-DF2, so their agreement shows little, and RPBE has no dispersion, so it binds large fragments too weakly. A star marks what is adsorbed. Each fragment is alone in its cell on a clean face, where a film that grows is crowded and rough. Energies are electronic, with no zero-point energy unless they say so. The slab is Al66Ta18, with its lowest 48 atoms held, in a cell of 1.40 nm² by 27.5 Å, with a dipole correction. Its k-mesh is 2×2 shifted for structures and 3×3 for energies, which are extrapolated from a Gaussian smearing of 0.2 eV. Each energy had a search for lower electronic states. rev-vdW-DF2's also tested for a magnet, and the other methods have spin only where it found one. Wavenumbers are with the slab held still, so by the reduced mass the stretch of a bond to one of its atoms is too low, by up to about half where that atom is much the lighter. Reactants and products are each at their lowest found, and apart, from runs that aren't among those timed here. Atoms count as bonded within 1.22 times the sum of their covalent radii plus 0.1 Å, and hollows of different stacking aren't told apart.", "search": "The learned potential PET-MAD began 18 scans and 40 guesses with the bonds half made, and refined the lowest, which it also tried at 24 other places. Another learned potential climbed from 32 copies of the lowest tops. DFT tried 3 of the lowest paths, and a lower one may exist. Moves between sites and conformers are taken to be faster than the step. One calculator jumped between all these structures, which is the likely cause of any warning on its trajectory's energy.", "known_errors": ["Against 15 barriers of small molecules on Ru, Rh, Ir and NiAl, derived from measurements (three are those of functionals that match molecular beams, one of them RPBE), the mean absolute error was 0.41 eV (46% of the mean size) in rev-vdW-DF2, 0.50 (55%) in r²SCAN+rVV10, 0.35 (39%) in optB88-vdW and 0.16 (18%) in RPBE. On average rev-vdW-DF2 put the 7 from the gas 0.56 eV (77%) too low, the 5 splittings on the surface 0.29 eV (31%) too low and the 3 recombinations 0.28 eV (22%) too high. In rev-vdW-DF2, 29 differences between them of over 0.2 eV (0.87 on average) were 58% off, and 86% had the right sign. So rev-vdW-DF2 missed our pass mark (0.2 eV and 25%, with differences under 50% off and 85% right in sign). RPBE met it. Trends between faces are barely tested. No measured case had a halogen, a precursor or a large ligand, or was on Mo or a silicide.", "In all 26 whole reactions that were checked against tabulated enthalpies (of metal halides, carbonyls and RuO₄), all four methods put the way from the gaseous precursor to the film too far uphill, by a mean 1.6 to 1.9 eV a molecule (47% to 57% of the mean size). Their spread doesn't show this error, and how it's shared among the steps is unknown.", "A random 162 steps were searched again on PET-MAD alone, about three times as hard and from another seed. In rev-vdW-DF2 its top was over 0.1 eV lower (about 14% of a typical barrier) in 24, and that much higher in 11. Only 10 of the lower ones were converged saddles that lead to the products, and those were at most 0.5 eV lower.", "As a test of the program alone, VASP made r²SCAN+rVV10 single points on the same structures for 1099 steps of smaller fragments without spin. Its barriers differed from our DFT code's by a mean 0.004 eV (0.6% of their mean size), and by at most 0.03."], "outcome": "The top is a saddle that was converged on DFT's forces, with a negative curvature along its mode. DFT relaxations from its two sides gave the structures before and after it. Those could stop at 0.05 eV/Å, so either may be a shelf and no true minimum.", "top_above_the_reactants_eV": {"rev-vdW-DF2": 0.17, "r²SCAN+rVV10": 0.17, "optB88-vdW": 0.13, "RPBE": 0.09, "range": "0.08 eV, 57% of their mean size (0.04 eV without RPBE)"}, "reaction_energy_eV": {"rev-vdW-DF2": -1.1, "r²SCAN+rVV10": -1.09, "optB88-vdW": -1.12, "RPBE": -1.45, "range": "0.36 eV, 30% of their mean size (0.03 eV without RPBE)", "signs": "agree"}, "rates": {"about": "By transition-state theory, at kT/h over the highest in free energy of the top and the two sides, with no tunnelling, diffusion or count of equivalent paths. Where two fragments meet, a constant is per site, and is to be multiplied by both coverages. The adsorbate's atoms vibrate harmonically on a rigid slab, with imaginary modes and those under 50 cm⁻¹ raised to that, which understates the entropy of what is loosely bound.", "°C": [200, 300, 400], "forward": {"rev-vdW-DF2_zero_point_change_to_the_top_eV": -0.01, "rev-vdW-DF2_prefactor_over_the_top_at_300_°C_per_s": "3.0e+12", "log10_rate_constant_per_s": {"rev-vdW-DF2": [10.7, 11.0, 11.2], "r²SCAN+rVV10": [10.7, 11.0, 11.3], "optB88-vdW": [11.1, 11.4, 11.6], "RPBE": [11.5, 11.7, 11.9], "range": [0.8, 0.7, 0.7], "range_without_RPBE": [0.4, 0.4, 0.4]}}, "backward": {"rev-vdW-DF2_zero_point_change_to_the_top_eV": -0.01, "rev-vdW-DF2_prefactor_over_the_top_at_300_°C_per_s": "6.5e+11", "log10_rate_constant_per_s": {"rev-vdW-DF2": [-1.7, 0.6, 2.3], "r²SCAN+rVV10": [-1.6, 0.7, 2.4], "optB88-vdW": [-1.5, 0.8, 2.5], "RPBE": [-4.6, -1.7, 0.3], "range": [3.1, 2.5, 2.2], "range_without_RPBE": [0.2, 0.2, 0.2]}}}, "in_rev-vdW-DF2": {"apart": {"Ta(CH3CH(CH2)CH3)I4*": "Ta to 4 Al and 1 Ta; C to 1 Al; I to 1 Al (×2); I to 2 Al", "TaI4*": "Ta to 4 Al and 1 Ta; I to 2 Al (×2); I to 1 Al (×2)", "CH3CH(CH2)CH3*": "C to 1 Al"}, "along_the_path": {"before": {"eV_against_the_top_on_the_structures_mesh": -0.19, "parting_Ta1–C2_Å": 2.49, "bonded": "Ta to 4 Al and 1 Ta; C to 1 Al; I to 2 Al; I to 1 Al (×2)"}, "top": {"eV_against_the_top_on_the_structures_mesh": 0.0, "parting_Ta1–C2_Å": 3.27, "bonded": "Ta to 4 Al and 1 Ta; C to 1 Al; I to 2 Al; I to 1 Al (×2)"}, "after": {"eV_against_the_top_on_the_structures_mesh": -1.12, "parting_Ta1–C2_Å": 5.26, "bonded": "Ta to 4 Al and 1 Ta; C to 1 Al; I to 2 Al; I to 1 Al (×3)"}}, "at_the_top": {"bonds_to_the_slab_Å": {"Ta1–Al(s)": [2.77, 3.01, 3.01, 3.32], "Ta1–Ta(s)": [2.87], "C2–Al(s)": [2.07], "I15–Al(s)": [2.73, 3.08], "I16–Al(s)": [2.68], "I18–Al(s)": [2.72]}, "own_bonds_Å": {"C2–C5": 1.54, "C5–C7": 1.53, "C5–C11": 1.53, "Ta1–I15": 3.03, "Ta1–I16": 2.94, "Ta1–I17": 2.93, "Ta1–I18": 2.95}, "bader_charge_e": -2.19, "bader_charges_e": {"Ta1": 0.73, "C2": -0.66, "C5": 0.07, "C7": 0.02, "C11": 0.01, "I15": -0.58, "I16": -0.58, "I17": -0.48, "I18": -0.57}, "work_function_eV": {"clean": 4.01, "with_it": 4.81}, "d_band_centre_of_the_bonded_atoms_when_clean_eV": 0.47, "largest_move_of_a_slab_atom_Å": 0.3, "wavenumbers_cm-1": "46i 17 29 39 43 55 62 65 68 73 88 98 102 104 115 118 125 130 135 156 226 236 302 373 391 508 578 789 892 919 936 963 1030 1126 1142 1177 1293 1311 1341 1353 1366 1418 1432 1440 1447 2815 2851 2900 2923 2962 2985 2994 2994 2998", "structure_Å": "Ta1 0.00 0.00 1.67; C2 -2.46 -2.07 2.26; H3 -3.45 -1.56 2.21; H4 -1.93 -1.54 3.05; C5 -2.62 -3.54 2.70; H6 -3.10 -4.11 1.88; C7 -3.56 -3.61 3.91; H8 -4.55 -3.19 3.68; H9 -3.15 -3.05 4.77; H10 -3.71 -4.66 4.23; C11 -1.28 -4.19 3.01; H12 -0.77 -3.69 3.84; H13 -0.60 -4.15 2.14; H14 -1.41 -5.25 3.28; I15 2.71 -1.12 2.45; I16 1.35 2.39 2.73; I17 -0.07 -0.63 4.53; I18 -2.39 1.46 2.59; Ta(s) -0.40 0.17 -1.16; Al(s) 0.93 -2.11 0.15; Al(s) -1.80 2.29 0.08; Al(s) -1.79 -1.98 0.30; Al(s) 0.98 2.36 0.08; Al(s) 3.69 -1.99 0.06"}}, "run_times": ["a search for a fragment's poses with the learned potential PET-MAD (102 atoms): 929 s on 16 vCPUs (AMD EPYC).", "a search for a step's saddles with the learned potential PET-MAD (102 atoms): 4,205 s on 16 vCPUs (Intel Xeon).", "rev-vdW-DF2 search for a saddle and its ends in our DFT code, with the learned potential PET-MAD choosing the steps, 2 runs (102 atoms): 1,078 to 12,193 s each on 16 vCPUs (Intel Xeon).", "rev-vdW-DF2 relaxation of a slab in our DFT code (84 atoms): 35 s on 16 vCPUs (AMD EPYC).", "rev-vdW-DF2 single point on a slab in our DFT code, with a search for lower electronic states, 3 runs (84 to 102 atoms): 17 to 688 s each on 16 vCPUs (AMD EPYC, Intel Xeon).", "r²SCAN+rVV10 single point on a slab in our DFT code, with a search for lower electronic states, 2 runs (84 to 102 atoms): 101 to 274 s each on 16 vCPUs (AMD EPYC).", "optB88-vdW single point on a slab in our DFT code, with a search for lower electronic states, 2 runs (84 to 102 atoms): 38 to 78 s each on 16 vCPUs (AMD EPYC).", "RPBE single point on a slab in our DFT code, with a search for lower electronic states, 2 runs (84 to 102 atoms): 43 to 112 s each on 16 vCPUs (AMD EPYC).", "searches for saddles and their ends with a learned potential, and not DFT (102 atoms): 50 s on one shared H100.", "rev-vdW-DF2 force constants of an adsorbate by finite differences in our DFT code, 3 runs (102 atoms): 856 to 2,101 s each on 16 vCPUs (AMD EPYC, Intel Xeon)."]}